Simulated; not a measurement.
{"formula": "Ti2NbRh2Al5", "space_group": "P4/mbm", "property": "relaxed structure and formation energy", "method": {"name": "r²SCAN", "program": "dft", "known_error": "On alloys and other crystals with few anions or none in our tests, it missed measured formation enthalpies by 0.05 eV per atom and volumes by 1.5% on average. Its competing phases and elements may have used any of our builds. Put on one zero, their energies agreed within 0.13 meV per atom in nine of ten, but about one magnetic run in fifty ended in another state."}, "notes": ["A learned potential took the relaxation's first steps, and DFT finished it. No distortion of lower symmetry was looked for, except any that an order of spins or orbitals brings, so the crystal may be unstable against one.", "The hull is built from a list of measured and predicted phases of these elements, in the same method. Most of those were relaxed by a learned potential and then loosely by DFT, which in a few left the potential's cell as it was.", "In our tests the cohesive energies of 22 transition metals missed by 0.4 eV per atom on average, and a compound carries its elements' errors in proportion.", "The states at the Fermi level are averaged over about 0.1 eV.", "A label such as Al1 counts that element's sites, in the structure's order.", "Our list of phases has no other structure of this formula, so none was compared."], "values": {"formation_energy_eV_per_atom": -0.688, "energy_above_hull_meV_per_atom": 76, "cohesive_energy_eV_per_atom": 5.15, "band_gap_eV": 0.0, "states_at_fermi_level_per_eV_per_atom": 0.27, "unenhanced_sommerfeld_coefficient_mJ_per_K2_per_mol_of_atoms": 0.63, "density_g_per_cm3": 5.62, "volume_Å3_per_atom": 15.64, "magnetic_order": "none", "dimensions_of_bonding": 3, "is_polar": false, "nearest_neighbours_Å": {"Ti–Rh": 2.51, "Rh–Al": 2.55, "Nb–Al": 2.79}, "neighbours": {"Ti": "3 Rh (1 at 2.51 and 2 at 2.65 Å), 10 Al (2 at 2.96, 4 at 3.04 and 4 at 3.13 Å) and 2 Nb at 3.25 Å", "Nb": "8 Al at 2.79 Å and 4 Ti at 3.25 Å", "Rh": "3 Ti (1 at 2.51 and 2 at 2.65 Å), 6 Al (2 at 2.55 and 4 at 2.56 Å) and 1 Rh at 3.08 Å", "Al1": "4 Rh at 2.55 Å, 4 Al at 2.64 Å and 4 Ti at 2.96 Å", "Al2": "2 Rh at 2.56 Å, 4 Al (1 at 2.64, 2 at 2.72 and 1 at 2.77 Å), 2 Nb at 2.79 Å and 4 Ti (2 at 3.04 and 2 at 3.13 Å)"}, "shortest_distances_of_other_pairs_Å": {"Nb–Rh": 3.48}, "lowest_mixture_of_other_formulas": [{"formula": "Ti8Rh7Al15", "space_group": "Imm2", "share_of_atoms": 0.75, "formation_energy_eV_per_atom": -0.83, "structure_is_from": "the Materials Project"}, {"formula": "Nb2RhAl3", "space_group": "P6_3/mmc", "share_of_atoms": 0.15, "formation_energy_eV_per_atom": -0.676, "structure_is_by_analogy": true}, {"formula": "Nb2Al", "space_group": "P4_2/mnm", "share_of_atoms": 0.06, "formation_energy_eV_per_atom": -0.349, "structure_is_from": "the Materials Project"}, {"formula": "NbAl3", "space_group": "I4/mmm", "share_of_atoms": 0.04, "formation_energy_eV_per_atom": -0.481, "structure_is_from": "the Materials Project"}], "energy_above_that_mixture_meV_per_atom": 76}, "structure": {"cell": {"a": 8.781, "c": 4.056}, "sites": [["Ti", "4g", 0.1739, 0.6739, 0], ["Nb", "2a", 0, 0, 0], ["Rh", "4g", 0.376, 0.876, 0], ["Al", "2c", 0, 0.5, 0.5], ["Al", "8j", 0.07, 0.2072, 0.5]], "relaxed_in": "r²SCAN", "before_relaxation": {"source": "a calculated one from the Alexandria database", "space_group": "P4/mbm", "cell": {"a": 8.839, "c": 4.07}, "sites": [["Ti", "4g", 0.1736, 0.6736, 0], ["Nb", "2a", 0, 0, 0], ["Rh", "4g", 0.3757, 0.8757, 0], ["Al", "2c", 0, 0.5, 0.5], ["Al", "8j", 0.0701, 0.2064, 0.5]]}}, "notes_on_the_results": {"notes": ["The formation energy is relative to ω-Ti (lower in r²SCAN than its usual form), bcc Nb, fcc Rh and fcc Al.", "No lower state came from starting with parallel or opposed spins.", "It has no gap, as the valence and conduction bands overlap, by at least 0.28 eV."]}, "run_times": {"relaxation_and_ground_state": ["The learned potential PET-MAD, first guess at the structure, which DFT may not use (20 atoms): 12 s on 4 vCPUs (Intel Xeon).", "r²SCAN single point, 5 runs (20 atoms): from 17 s (108 k-points, light settings) to 41 s (108 k-points, spin-polarised, light settings) on 4 vCPUs (Intel Xeon), summing to 2.4 min.", "r²SCAN single point, 6 runs: from 7 s (20 atoms, 300 k-points) to 22 s (40 atoms, 54 k-points, spin-polarised, light settings) on 16 vCPUs, summing to 95 s.", "r²SCAN relaxation (20 atoms, 126 k-points, 5 steps): 10 s on 16 vCPUs (Intel Xeon).", "r²SCAN single point with band energies, 4 runs (20 atoms, 160 k-points): from 9 s (bands at 25 k-points) to 33 s (bands at 267 k-points) on 16 vCPUs (Intel Xeon), summing to 74 s.", "Together these used 58 vCPU-minutes."]}}